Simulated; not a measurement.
{"conductor": "RhSi (MnP type)", "space_group": "Pnma (62)", "shape": "a free-standing wire along [001]", "atoms_in_the_bare_cut's_repeat": "Rh4Si4", "nominal_diameter_nm_at_r²SCAN's_lattice": 0.47, "series": ["The wires of RhSi (MnP type) along [001]"], "about": "The ballistic conductance counts the channels that are open along the current, with the atoms at rest. It's the most that this perfect periodic structure could pass, with ideal contacts, and isn't a resistivity: a real line conducts far less once it's longer than a mean free path, and roughness can scatter its surface's states most.", "method": "Plane-wave PAW DFT in VASP, in r²SCAN, PBEsol, RPBE and PBEsol+SOC, at 450 eV, with the datasets Si and Rh_pv, about 11 Å of vacuum and no dipole correction. The structure is r²SCAN's, and in PBEsol and RPBE it's scaled evenly to that method's own bulk volume, without being relaxed again. PBEsol+SOC adds spin–orbit coupling to PBEsol's converged potential, without further self-consistency. The self-consistent run, which gives the work function, has a Gaussian smearing of 0.06 eV, and k-points that span 60 Å or more. In its fixed potential we took the bands and their slopes at 42 k-points in r²SCAN, on a mesh that is 5 times as fine near the Fermi level. Our own script then continued each level linearly across its cell of that mesh, found the chemical potential at 300 K, and averaged the number of open channels over the electrons' energies. The bulk's values are calculated likewise, along the same direction. The nominal diameter and cross-section are those of a cylinder that holds the conductor's atoms at the bulk's mean volume for an atom. The excess energy is at 0 K, over as much of the bulk crystal as its atoms make. 1 fΩ m² is 10⁻¹⁵ Ω m², and one quantum is 77.5 µS.", "structure_found_by": "Of the round cuts of about this diameter through the crystal, we took the one that breaks the fewest bonds for its girth and keeps near the formula, by a count of bonds and not by DFT. It keeps r²SCAN's bulk lattice along its axis, in the shortest repeat. PBEsol relaxed all its atoms, both as cut and from a shaken start with no symmetry. The shaken one ended 0.231 eV lower, and r²SCAN then relaxed that. Longer repeats and other packings weren't searched, so it needn't be the lowest form, and a real wire might reconstruct or break up. r²SCAN's relaxation has 0.1 eV of smearing, and k-points that span 80 Å or more. With those it also tried a start with parallel moments and one with mixed signs. No moment of 0.1 μB stayed that lowers the cell by 3 meV, so the final runs start with no spin. r²SCAN was also searched again with its final run's settings, from parallel and mixed moments, and the lowest settled state is taken if it's over 3 meV lower, in that method alone and with no further relaxation.", "tests": "Our sums gave free electrons' exact conductance within 1% in one, two and three dimensions, but they can miscount at a node or a small gap, usually upwards, unless the mesh there is very fine. Several metals' bulk conductances are within about 1% of those that a second code, our DFT code, gave by another method, and CoSi's and CuAl2's within 3%. A finer mesh moved most tested bulks' by at most about 1%. In six wires, of Cu, Ru, Mo, NiAl, CoSi and NbAs, a cutoff of 600 eV, 5 Å more vacuum or denser k-points in the self-consistent run moved r²SCAN's conductance by at most 1.3%, its excess energy by 0.2% and its work function by 0.09 eV (2%). Two other settings matter more. ", "lab_check": "The conductance hasn't been checked against measurements. The work functions missed our check, on 24 clean faces of ten elements, in films of 1.5 nm or more, against Derry, Kern and Worth's recommended values (as arXiv:1902.07811 quotes them). On average r²SCAN's were 0.28 eV (5.9%) off, PBEsol's 0.20 eV (4.2%) and RPBE's 0.41 eV (8.7%), mostly too low, where our mark was 5%. Their changes between faces were 38 to 43% off, against a mark of 35%, though about 89% had the right sign.", "doubts": ["Some of these results are doubtful; see the notes after them."], "results": {"r²SCAN": {"ballistic_conductance_along": {"[001]": {"in_quanta_of_2e2_over_h": 0.0144, "per_area_of_the_cross_section_per_fOhm_m2": 0.0065, "the_bulk's_per_fOhm_m2": 0.239, "over_the_bulk's": 0.0273, "quanta_with_the_chemical_potential_shifted_by_eV": {"-0.2": 1.75, "-0.1": 0.286, "+0.1": 0.304, "+0.2": 1.73}, "conductivity_over_the_bulk's_if_all_states_had_one_lifetime": 0.0147}}, "gap_eV": 0.29, "density_of_states_at_the_chemical_potential_per_eV_and_atom_of_the_conductor": 0.0124, "the_bulk's_density_of_states": 0.266, "work_function_eV": 4.26, "excess_energy_eV_per_atom": 1.56, "excess_energy_per_nominal_surface_J_m2": 2.13}, "PBEsol": {"lengths_scaled_by": 0.9957, "ballistic_conductance_along": {"[001]": {"in_quanta_of_2e2_over_h": 0.0332, "per_area_of_the_cross_section_per_fOhm_m2": 0.0151, "the_bulk's_per_fOhm_m2": 0.24, "over_the_bulk's": 0.0631, "quanta_with_the_chemical_potential_shifted_by_eV": {"-0.2": 1.83, "-0.1": 0.554, "+0.1": 0.587, "+0.2": 1.76}, "conductivity_over_the_bulk's_if_all_states_had_one_lifetime": 0.034}}, "gap_eV": 0.25, "density_of_states_at_the_chemical_potential_per_eV_and_atom_of_the_conductor": 0.0295, "the_bulk's_density_of_states": 0.284, "work_function_eV": 4.32, "excess_energy_eV_per_atom": 1.678, "excess_energy_per_nominal_surface_J_m2": 2.32}, "RPBE": {"lengths_scaled_by": 1.0105, "ballistic_conductance_along": {"[001]": {"in_quanta_of_2e2_over_h": 0.0263, "per_area_of_the_cross_section_per_fOhm_m2": 0.0116, "the_bulk's_per_fOhm_m2": 0.227, "over_the_bulk's": 0.0512, "quanta_with_the_chemical_potential_shifted_by_eV": {"-0.2": 1.83, "-0.1": 0.481, "+0.1": 0.478, "+0.2": 1.62}, "conductivity_over_the_bulk's_if_all_states_had_one_lifetime": 0.0265}}, "gap_eV": 0.26, "density_of_states_at_the_chemical_potential_per_eV_and_atom_of_the_conductor": 0.0254, "the_bulk's_density_of_states": 0.3, "work_function_eV": 4.16, "excess_energy_eV_per_atom": 1.277, "excess_energy_per_nominal_surface_J_m2": 1.71}, "PBEsol+SOC": {"lengths_scaled_by": 0.9957, "ballistic_conductance_along": {"[001]": {"in_quanta_of_2e2_over_h": 0.0451, "per_area_of_the_cross_section_per_fOhm_m2": 0.0206, "the_bulk's_per_fOhm_m2": 0.236, "over_the_bulk's": 0.0872, "quanta_with_the_chemical_potential_shifted_by_eV": {"-0.2": 1.82, "-0.1": 0.633, "+0.1": 0.612, "+0.2": 1.74}, "conductivity_over_the_bulk's_if_all_states_had_one_lifetime": 0.0481}}, "gap_eV": 0.2, "density_of_states_at_the_chemical_potential_per_eV_and_atom_of_the_conductor": 0.0405, "the_bulk's_density_of_states": 0.286}}, "agreement_on_the_conductance_per_area": {"[001]": {"range_across_methods_as_percent_of_their_mean": 104, "it_is": "below the bulk's in every method"}}, "inside_the_wire": {"about": "In r²SCAN.", "a_bond_joins_atoms_of_the_ideal_cut_within_A": 2.89, "percent_of_the_bulk's_bonds_lost": 50, "mean_change_in_a_bond's_length_percent": -5.4, "widest_distance_across_between_nuclei_A": 3.4, "percent_of_atoms_that_lost_a_bond": 100}, "structure_in_r²SCAN": {"repeat_A": [[6.3818, 0.0, 0.0]], "currents'_directions": {"[001]": [1.0, 0.0, 0.0]}, "atoms_A": [["Rh", 1.537, 3.363, 5.572], ["Rh", 5.238, 2.652, 6.176], ["Si", 3.117, 2.262, 6.916], ["Si", 6.323, 4.423, 7.182], ["Si", 3.706, 3.704, 4.894], ["Rh", 4.553, 5.422, 6.095], ["Si", 2.515, 5.025, 6.929], ["Rh", 1.702, 3.443, 8.296]]}, "notes_on_the_results": {"doubts": ["An atom moved by 0.8 Å from the ideal cut, so this has partly rebuilt itself, and may no longer have the named faces or the crystal's packing.", "In r²SCAN, PBEsol, RPBE and PBEsol+SOC it has a gap, so only thermal carriers conduct, and their number is very unsure, as these functionals usually underestimate gaps. The work function is then counted from within that gap."]}, "run_times": ["r²SCAN relaxation of a bulk crystal, in VASP, 2 runs (8 atoms): 137 to 360 s each on 16 vCPUs (AMD EPYC).", "r²SCAN bands of a bulk crystal, in VASP (8 atoms): 3,902 s on 32 vCPUs (AMD EPYC).", "PBEsol relaxation of a bulk crystal, in VASP, 2 runs (8 atoms): 53 to 428 s each on 16 vCPUs (AMD EPYC).", "PBEsol bands of a bulk crystal, in VASP (8 atoms): 1,360 s on 32 vCPUs (Intel Xeon).", "RPBE relaxation of a bulk crystal, in VASP, 2 runs (8 atoms): 86 to 319 s each on 16 vCPUs (AMD EPYC).", "RPBE bands of a bulk crystal, in VASP (8 atoms): 1,220 s on 32 vCPUs (AMD EPYC).", "PBEsol bands with spin–orbit coupling of a bulk crystal, in VASP (8 atoms): 7,324 s on 32 vCPUs (Intel Xeon).", "PBEsol relaxation of a wire, in VASP, which ended unfinished (8 atoms): 407 s on 16 vCPUs (AMD EPYC).", "PBEsol relaxation of a wire, in VASP, 2 runs (8 atoms): 96 to 128 s each on 16 vCPUs (AMD EPYC).", "r²SCAN relaxation of a wire, in VASP (8 atoms): 538 s on 16 vCPUs (AMD EPYC).", "r²SCAN single point of a wire, in VASP, 4 runs (8 atoms): 239 to 738 s each on 16 vCPUs (AMD EPYC, Intel Xeon).", "r²SCAN bands of a wire, in VASP (8 atoms): 541 s on 16 vCPUs (AMD EPYC).", "r²SCAN single point of a bulk crystal, in VASP (8 atoms): 232 s on 16 vCPUs (AMD EPYC).", "PBEsol bands of a wire, in VASP (8 atoms): 273 s on 16 vCPUs (Intel Xeon).", "PBEsol single point of a bulk crystal, in VASP (8 atoms): 118 s on 16 vCPUs (AMD EPYC).", "RPBE bands of a wire, in VASP (8 atoms): 251 s on 16 vCPUs (AMD EPYC).", "RPBE single point of a bulk crystal, in VASP (8 atoms): 117 s on 16 vCPUs (AMD EPYC).", "PBEsol bands with spin–orbit coupling of a wire, in VASP (8 atoms): 1,146 s on 16 vCPUs (AMD EPYC)."]}